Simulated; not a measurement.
{"formula": "Sr2InN", "space_group": "Cmcm", "property": "relaxed structure and formation energy", "method": {"name": "r²SCAN+rVV10", "program": "dft"}, "notes": ["A learned potential took the relaxation's first steps, and DFT finished it. No distortion of lower symmetry was looked for, except any that an order of spins or orbitals brings, so the crystal may be unstable against one.", "The hull is built from a list of measured and predicted phases of these elements, in the same method. Most of those were relaxed by a learned potential and then loosely by DFT, which in a few left the potential's cell as it was.", "The states at the Fermi level are averaged over about 0.1 eV.", "A label such as Sr1 counts that element's sites, in the structure's order.", "The formation energy is relative to fcc Sr (ferromagnetic in r²SCAN+rVV10, unlike the real metal; the moments lower that metal by about 8 meV per Sr atom), fcc In and N₂ molecules.", "Our list of phases has no other structure of this formula, so none was compared."], "values": {"formation_energy_eV_per_atom": -0.683, "energy_above_hull_meV_per_atom": 20, "cohesive_energy_eV_per_atom": 3.52, "band_gap_eV": 0.0, "states_at_fermi_level_per_eV_per_atom": 0.37, "unenhanced_sommerfeld_coefficient_mJ_per_K2_per_mol_of_atoms": 0.86, "density_g_per_cm3": 4.92, "volume_Å3_per_atom": 25.64, "magnetic_order": "none", "dimensions_of_bonding": 3, "is_polar": false, "nearest_neighbours_Å": {"Sr–N": 2.52, "In–In": 3.03}, "neighbours": {"Sr1": "2 N at 2.52 Å (94° apart), 3 Sr (1 at 3.52 and 2 at 3.69 Å) and 6 In (4 at 3.64 and 2 at 3.71 Å)", "Sr2": "4 N (2 at 2.58 and 2 at 2.66 Å), 11 Sr at 3.50 to 3.85 Å and 1 In at 3.84 Å", "In": "4 In (2 at 3.03 and 2 at 3.69 Å, the nearest two 121° apart) and 7 Sr (4 at 3.64, 2 at 3.71 and 1 at 3.84 Å)", "N": "6 Sr (2 at 2.52, 2 at 2.58 and 2 at 2.66 Å) [NSr₆ octahedron, angles 84 to 96°]"}, "lowest_mixture_of_other_formulas": [{"formula": "Sr19In8N7", "space_group": "Fm-3m", "share_of_atoms": 0.531, "formation_energy_eV_per_atom": -0.698, "structure_is_from": "the Materials Project"}, {"formula": "Sr5In2N4", "space_group": "Cmce", "share_of_atoms": 0.387, "formation_energy_eV_per_atom": -0.726, "structure_is_by_analogy": true}, {"formula": "SrIn2", "space_group": "P6_3/mmc", "share_of_atoms": 0.082, "formation_energy_eV_per_atom": -0.626, "structure_is_from": "the Materials Project"}], "energy_above_that_mixture_meV_per_atom": 20}, "structure": {"cell": {"a": 3.689, "b": 21.154, "c": 5.256}, "sites": [["Sr", "4c", 0, 0.1166, 0.25], ["Sr", "4c", 0, 0.283, 0.25], ["In", "4c", 0, 0.4645, 0.25], ["N", "4c", 0, 0.6981, 0.25]], "relaxed_in": "r²SCAN+rVV10", "before_relaxation": {"source": "a calculated one, made by putting other elements into a structure from the Materials Project or the Crystallography Open Database and relaxing it with the learned potential PET-OMat", "space_group": "Cmcm", "cell": {"a": 3.74, "b": 21.506, "c": 5.339}, "sites": [["Sr", "4c", 0, 0.1187, 0.25], ["Sr", "4c", 0, 0.2832, 0.25], ["In", "4c", 0, 0.465, 0.25], ["N", "4c", 0, 0.699, 0.25]]}}, "notes_on_the_results": {"notes": ["Through its 2 N, Sr1 shares an edge with 1 Sr, and corners with 8 Sr (Sr–N–Sr 94 to 179°). Through its 4 N, Sr2 shares edges with 5 Sr, and corners with 10 Sr (Sr–N–Sr 92 to 179°). That count leaves out In.", "The relaxed crystal is itself among the listed phases, one built by analogy with a form of Ca₂InN.", "No lower state came from starting with parallel or opposed spins. The first, coarse run had moments, which died in the relaxation."], "on_the_method": {"known_error": "On compounds with a large volume per atom in our tests, it missed measured formation enthalpies by 0.06 eV per atom and volumes by 1.7% on average. Its competing phases and elements may have used any of our builds. Put on one zero, their energies agreed within 0.13 meV per atom in nine of ten, but about one magnetic run in fifty ended in another state."}}, "run_times": {"relaxation_and_ground_state": ["r²SCAN+rVV10 single point, 6 runs (8 atoms): from 9 s (160 k-points, light settings) to 27 s (160 k-points, spin-polarised, light settings) on 4 vCPUs (AMD EPYC), summing to 98 s.", "r²SCAN+rVV10 single point, 5 runs: from 8 s (16 atoms, 80 k-points, spin-polarised, light settings) to 17 s (16 atoms, 120 k-points, spin-polarised, light settings) on 16 vCPUs (AMD EPYC), summing to 57 s.", "r²SCAN+rVV10 relaxation (8 atoms, 200 k-points, spin-polarised, 5 steps): 21 s on 16 vCPUs (AMD EPYC).", "r²SCAN+rVV10 single point with band energies (8 atoms, 288 k-points, bands at 220 k-points): 10 s on 16 vCPUs (AMD EPYC).", "Together these used 30 vCPU-minutes."]}}